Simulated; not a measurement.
{"series": "dissociative adsorption, as the site changes (reaction: GeH₄(g) → GeH₃* + H*; crystal: Si; face: (001)-2×1 with rebonded SB steps; cover of the other sites: H)", "what_changes": "the site", "about": "These values are gathered from the members' own records, and the series may have further members that aren't given here. A pair of members is compared in the methods that have both. The methods disagree on it if two put it in opposite orders, each by more than any stated margin, and it's otherwise too close to tell if one is within that margin. Signs are counted likewise. A percentage is null where the mean size is within the margin. Agreement between methods doesn't show that they're right.", "quantities": [{"quantity": "the barrier from the lowest earlier minimum on the surface to the saddle, in eV", "methods_and_checks": [{"for": ["at the two atoms of the upper terrace's last dimer (bare Si and bare Si)"], "about": "Plane-wave PAW DFT on slabs in the DFT code, with no zero-point terms. A learned potential proposed the structures, r²SCAN+rVV10 converged them, and any other method is a single point on those. This sort of step missed our check against measurements. Against 3 measured activation energies of hydrides' and HCl's sticking on Si(001) and Ge(001), with zero-point terms added and the lowest of our mechanisms for each, r²SCAN+rVV10 was off by 0.33 eV on average (98% of their mean size), and too low in each. On the same structures the error was 0.26 eV (77%) in HSE06-D3(BJ), 0.21 eV (62%) in rev-vdW-DF2, 0.19 eV (57%) in RPBE. An apparent activation energy of sticking is only a rough measure of the saddle's energy from the gas. RPBE has no dispersion term, so can put a state that dispersion binds, as it does a large adsorbed molecule, far too high. The methods' agreement is therefore also counted without it. A value “on a cluster” is a hybrid's on the slab, corrected to the named method on a cluster that is cut from it, and so isn't independent of that hybrid's."}, {"for": ["at two neighbouring rebonded atoms at a step's foot (bare Si and bare Si)"], "about": "Plane-wave PAW DFT on slabs in the DFT code, with no zero-point terms. A learned potential proposed the structures, r²SCAN+rVV10 converged them, and any other method is a single point on those. This sort of step missed our check against measurements. Against 3 measured activation energies of hydrides' and HCl's sticking on Si(001) and Ge(001), with zero-point terms added and the lowest of our mechanisms for each, r²SCAN+rVV10 was off by 0.33 eV on average (98% of their mean size), and too low in each. On the same structures the error was 0.26 eV (77%) in HSE06-D3(BJ), 0.21 eV (62%) in rev-vdW-DF2, 0.19 eV (57%) in RPBE. An apparent activation energy of sticking is only a rough measure of the saddle's energy from the gas. RPBE has no dispersion term, so can put a state that dispersion binds, as it does a large adsorbed molecule, far too high. The methods' agreement is therefore also counted without it."}], "members": [{"member": "at the two atoms of the upper terrace's last dimer (bare Si and bare Si)", "r²SCAN+rVV10": 0.24, "CCSD(T) on a cluster": 0.35, "HSE06-D3(BJ)": 0.24, "rev-vdW-DF2": 0.26, "RPBE": 0.28, "ωB97M-V on a cluster": 0.32}, {"member": "at two neighbouring rebonded atoms at a step's foot (bare Si and bare Si)", "note": "Its own record lists a doubt.", "r²SCAN+rVV10": 0.15, "HSE06-D3(BJ)": 0.09, "rev-vdW-DF2": 0.09, "RPBE": 0.11}], "agreement": {"margin": 0.03, "all methods but CCSD(T) on a cluster and RPBE and ωB97M-V on a cluster": {"on_each_member's_sign": {"agree": 2, "disagree": 0}, "on_each_pair's_order": {"agree": 1, "disagree": 0}}, "all methods": {"on_each_member's_sign": {"agree": 2, "disagree": 0}, "on_each_pair's_order": {"agree": 1, "disagree": 0}}, "HSE06-D3(BJ) against r²SCAN+rVV10": {"on_each_member's_sign": {"agree": 2, "disagree": 0}, "on_each_pair's_order": {"agree": 1, "disagree": 0}, "mean_difference": -0.03, "mean_absolute_difference_as_percent_of_the_mean_size": 15.4, "mean_absolute_difference_in_changes_between_members_as_percent_of_their_mean_size": 66.7}, "rev-vdW-DF2 against r²SCAN+rVV10": {"on_each_member's_sign": {"agree": 2, "disagree": 0}, "on_each_pair's_order": {"agree": 1, "disagree": 0}, "mean_difference": -0.02, "mean_absolute_difference_as_percent_of_the_mean_size": 20.5, "mean_absolute_difference_in_changes_between_members_as_percent_of_their_mean_size": 88.9}, "RPBE against r²SCAN+rVV10": {"on_each_member's_sign": {"agree": 2, "disagree": 0}, "on_each_pair's_order": {"agree": 1, "disagree": 0}, "mean_difference": 0.0, "mean_absolute_difference_as_percent_of_the_mean_size": 20.5, "mean_absolute_difference_in_changes_between_members_as_percent_of_their_mean_size": 88.9}}}, {"quantity": "the largest rise on the whole way from the reactants to the products, any desorption included, in eV", "methods_and_checks": [{"for": ["at the two atoms of the upper terrace's last dimer (bare Si and bare Si)"], "about": "Plane-wave PAW DFT on slabs in the DFT code, with no zero-point terms. A learned potential proposed the structures, r²SCAN+rVV10 converged them, and any other method is a single point on those. This sort of step missed our check against measurements. Against 3 measured activation energies of hydrides' and HCl's sticking on Si(001) and Ge(001), with zero-point terms added and the lowest of our mechanisms for each, r²SCAN+rVV10 was off by 0.33 eV on average (98% of their mean size), and too low in each. On the same structures the error was 0.26 eV (77%) in HSE06-D3(BJ), 0.21 eV (62%) in rev-vdW-DF2, 0.19 eV (57%) in RPBE. An apparent activation energy of sticking is only a rough measure of the saddle's energy from the gas. RPBE has no dispersion term, so can put a state that dispersion binds, as it does a large adsorbed molecule, far too high. The methods' agreement is therefore also counted without it. A value “on a cluster” is a hybrid's on the slab, corrected to the named method on a cluster that is cut from it, and so isn't independent of that hybrid's."}, {"for": ["at two neighbouring rebonded atoms at a step's foot (bare Si and bare Si)"], "about": "Plane-wave PAW DFT on slabs in the DFT code, with no zero-point terms. A learned potential proposed the structures, r²SCAN+rVV10 converged them, and any other method is a single point on those. This sort of step missed our check against measurements. Against 3 measured activation energies of hydrides' and HCl's sticking on Si(001) and Ge(001), with zero-point terms added and the lowest of our mechanisms for each, r²SCAN+rVV10 was off by 0.33 eV on average (98% of their mean size), and too low in each. On the same structures the error was 0.26 eV (77%) in HSE06-D3(BJ), 0.21 eV (62%) in rev-vdW-DF2, 0.19 eV (57%) in RPBE. An apparent activation energy of sticking is only a rough measure of the saddle's energy from the gas. RPBE has no dispersion term, so can put a state that dispersion binds, as it does a large adsorbed molecule, far too high. The methods' agreement is therefore also counted without it."}], "members": [{"member": "at the two atoms of the upper terrace's last dimer (bare Si and bare Si)", "r²SCAN+rVV10": 0.24, "CCSD(T) on a cluster": 0.35, "HSE06-D3(BJ)": 0.24, "rev-vdW-DF2": 0.26, "RPBE": 0.34, "ωB97M-V on a cluster": 0.32}, {"member": "at two neighbouring rebonded atoms at a step's foot (bare Si and bare Si)", "note": "Its own record lists a doubt.", "r²SCAN+rVV10": 0.15, "HSE06-D3(BJ)": 0.09, "rev-vdW-DF2": 0.09, "RPBE": 0.17}], "agreement": {"margin": 0.03, "all methods but CCSD(T) on a cluster and RPBE and ωB97M-V on a cluster": {"on_each_member's_sign": {"agree": 2, "disagree": 0}, "on_each_pair's_order": {"agree": 1, "disagree": 0}}, "all methods": {"on_each_member's_sign": {"agree": 2, "disagree": 0}, "on_each_pair's_order": {"agree": 1, "disagree": 0}}, "HSE06-D3(BJ) against r²SCAN+rVV10": {"on_each_member's_sign": {"agree": 2, "disagree": 0}, "on_each_pair's_order": {"agree": 1, "disagree": 0}, "mean_difference": -0.03, "mean_absolute_difference_as_percent_of_the_mean_size": 15.4, "mean_absolute_difference_in_changes_between_members_as_percent_of_their_mean_size": 66.7}, "rev-vdW-DF2 against r²SCAN+rVV10": {"on_each_member's_sign": {"agree": 2, "disagree": 0}, "on_each_pair's_order": {"agree": 1, "disagree": 0}, "mean_difference": -0.02, "mean_absolute_difference_as_percent_of_the_mean_size": 20.5, "mean_absolute_difference_in_changes_between_members_as_percent_of_their_mean_size": 88.9}, "RPBE against r²SCAN+rVV10": {"on_each_member's_sign": {"agree": 2, "disagree": 0}, "on_each_pair's_order": {"agree": 1, "disagree": 0}, "mean_difference": 0.06, "mean_absolute_difference_as_percent_of_the_mean_size": 30.8, "mean_absolute_difference_in_changes_between_members_as_percent_of_their_mean_size": 88.9}}}, {"quantity": "the saddle's energy from the gas, in eV", "methods_and_checks": [{"for": ["at the two atoms of the upper terrace's last dimer (bare Si and bare Si)"], "about": "Plane-wave PAW DFT on slabs in the DFT code, with no zero-point terms. A learned potential proposed the structures, r²SCAN+rVV10 converged them, and any other method is a single point on those. This sort of step missed our check against measurements. Against 3 measured activation energies of hydrides' and HCl's sticking on Si(001) and Ge(001), with zero-point terms added and the lowest of our mechanisms for each, r²SCAN+rVV10 was off by 0.33 eV on average (98% of their mean size), and too low in each. On the same structures the error was 0.26 eV (77%) in HSE06-D3(BJ), 0.21 eV (62%) in rev-vdW-DF2, 0.19 eV (57%) in RPBE. An apparent activation energy of sticking is only a rough measure of the saddle's energy from the gas. RPBE has no dispersion term, so can put a state that dispersion binds, as it does a large adsorbed molecule, far too high. The methods' agreement is therefore also counted without it. A value “on a cluster” is a hybrid's on the slab, corrected to the named method on a cluster that is cut from it, and so isn't independent of that hybrid's."}, {"for": ["at two neighbouring rebonded atoms at a step's foot (bare Si and bare Si)"], "about": "Plane-wave PAW DFT on slabs in the DFT code, with no zero-point terms. A learned potential proposed the structures, r²SCAN+rVV10 converged them, and any other method is a single point on those. This sort of step missed our check against measurements. Against 3 measured activation energies of hydrides' and HCl's sticking on Si(001) and Ge(001), with zero-point terms added and the lowest of our mechanisms for each, r²SCAN+rVV10 was off by 0.33 eV on average (98% of their mean size), and too low in each. On the same structures the error was 0.26 eV (77%) in HSE06-D3(BJ), 0.21 eV (62%) in rev-vdW-DF2, 0.19 eV (57%) in RPBE. An apparent activation energy of sticking is only a rough measure of the saddle's energy from the gas. RPBE has no dispersion term, so can put a state that dispersion binds, as it does a large adsorbed molecule, far too high. The methods' agreement is therefore also counted without it."}], "members": [{"member": "at the two atoms of the upper terrace's last dimer (bare Si and bare Si)", "r²SCAN+rVV10": 0.04, "CCSD(T) on a cluster": 0.27, "HSE06-D3(BJ)": -0.06, "rev-vdW-DF2": 0.05, "RPBE": 0.34, "ωB97M-V on a cluster": 0.07}, {"member": "at two neighbouring rebonded atoms at a step's foot (bare Si and bare Si)", "note": "Its own record lists a doubt.", "r²SCAN+rVV10": -0.07, "HSE06-D3(BJ)": -0.24, "rev-vdW-DF2": -0.28, "RPBE": 0.17}], "agreement": {"margin": 0.03, "all methods but CCSD(T) on a cluster and RPBE and ωB97M-V on a cluster": {"on_each_member's_sign": {"agree": 1, "disagree": 1}, "on_each_pair's_order": {"agree": 1, "disagree": 0}}, "all methods": {"on_each_member's_sign": {"agree": 0, "disagree": 2}, "on_each_pair's_order": {"agree": 1, "disagree": 0}}, "HSE06-D3(BJ) against r²SCAN+rVV10": {"on_each_member's_sign": {"agree": 1, "disagree": 1}, "on_each_pair's_order": {"agree": 1, "disagree": 0}, "mean_difference": -0.135, "mean_absolute_difference_as_percent_of_the_mean_size": 245.5, "mean_absolute_difference_in_changes_between_members_as_percent_of_their_mean_size": 63.6}, "rev-vdW-DF2 against r²SCAN+rVV10": {"on_each_member's_sign": {"agree": 2, "disagree": 0}, "on_each_pair's_order": {"agree": 1, "disagree": 0}, "mean_difference": -0.1, "mean_absolute_difference_as_percent_of_the_mean_size": 200.0, "mean_absolute_difference_in_changes_between_members_as_percent_of_their_mean_size": 200.0}, "RPBE against r²SCAN+rVV10": {"on_each_member's_sign": {"agree": 1, "disagree": 1}, "on_each_pair's_order": {"agree": 1, "disagree": 0}, "mean_difference": 0.27, "mean_absolute_difference_as_percent_of_the_mean_size": 490.9, "mean_absolute_difference_in_changes_between_members_as_percent_of_their_mean_size": 54.5}}}, {"quantity": "the adsorption energy, in eV", "methods_and_checks": [{"for": ["at the two atoms of the upper terrace's last dimer (bare Si and bare Si)"], "about": "Plane-wave PAW DFT on slabs in the DFT code, with no zero-point terms. A learned potential proposed the structures, r²SCAN+rVV10 converged them, and any other method is a single point on those. This sort of step missed our check against measurements. Against 3 measured activation energies of hydrides' and HCl's sticking on Si(001) and Ge(001), with zero-point terms added and the lowest of our mechanisms for each, r²SCAN+rVV10 was off by 0.33 eV on average (98% of their mean size), and too low in each. On the same structures the error was 0.26 eV (77%) in HSE06-D3(BJ), 0.21 eV (62%) in rev-vdW-DF2, 0.19 eV (57%) in RPBE. An apparent activation energy of sticking is only a rough measure of the saddle's energy from the gas. RPBE has no dispersion term, so can put a state that dispersion binds, as it does a large adsorbed molecule, far too high. The methods' agreement is therefore also counted without it. A value “on a cluster” is a hybrid's on the slab, corrected to the named method on a cluster that is cut from it, and so isn't independent of that hybrid's."}, {"for": ["at two neighbouring rebonded atoms at a step's foot (bare Si and bare Si)"], "about": "Plane-wave PAW DFT on slabs in the DFT code, with no zero-point terms. A learned potential proposed the structures, r²SCAN+rVV10 converged them, and any other method is a single point on those. This sort of step missed our check against measurements. Against 3 measured activation energies of hydrides' and HCl's sticking on Si(001) and Ge(001), with zero-point terms added and the lowest of our mechanisms for each, r²SCAN+rVV10 was off by 0.33 eV on average (98% of their mean size), and too low in each. On the same structures the error was 0.26 eV (77%) in HSE06-D3(BJ), 0.21 eV (62%) in rev-vdW-DF2, 0.19 eV (57%) in RPBE. An apparent activation energy of sticking is only a rough measure of the saddle's energy from the gas. RPBE has no dispersion term, so can put a state that dispersion binds, as it does a large adsorbed molecule, far too high. The methods' agreement is therefore also counted without it."}], "members": [{"member": "at the two atoms of the upper terrace's last dimer (bare Si and bare Si)", "r²SCAN+rVV10": -0.2, "CCSD(T) on a cluster": -0.08, "HSE06-D3(BJ)": -0.29, "rev-vdW-DF2": -0.22, "RPBE": 0.06, "ωB97M-V on a cluster": -0.25}, {"member": "at two neighbouring rebonded atoms at a step's foot (bare Si and bare Si)", "note": "Its own record lists a doubt.", "r²SCAN+rVV10": -0.22, "HSE06-D3(BJ)": -0.33, "rev-vdW-DF2": -0.24, "RPBE": 0.12}], "agreement": {"margin": 0.03, "all methods but CCSD(T) on a cluster and RPBE and ωB97M-V on a cluster": {"on_each_member's_sign": {"agree": 2, "disagree": 0}, "on_each_pair's_order": {"agree": 0, "disagree": 0, "too_close_to_tell": 1}}, "all methods": {"on_each_member's_sign": {"agree": 0, "disagree": 2}, "on_each_pair's_order": {"agree": 0, "disagree": 1}}, "HSE06-D3(BJ) against r²SCAN+rVV10": {"on_each_member's_sign": {"agree": 2, "disagree": 0}, "on_each_pair's_order": {"agree": 0, "disagree": 0, "too_close_to_tell": 1}, "mean_difference": -0.1, "mean_absolute_difference_as_percent_of_the_mean_size": 47.6, "mean_absolute_difference_in_changes_between_members_as_percent_of_their_mean_size": null}, "rev-vdW-DF2 against r²SCAN+rVV10": {"on_each_member's_sign": {"agree": 2, "disagree": 0}, "on_each_pair's_order": {"agree": 0, "disagree": 0, "too_close_to_tell": 1}, "mean_difference": -0.02, "mean_absolute_difference_as_percent_of_the_mean_size": 9.5, "mean_absolute_difference_in_changes_between_members_as_percent_of_their_mean_size": null}, "RPBE against r²SCAN+rVV10": {"on_each_member's_sign": {"agree": 0, "disagree": 2}, "on_each_pair's_order": {"agree": 0, "disagree": 0, "too_close_to_tell": 1}, "mean_difference": 0.3, "mean_absolute_difference_as_percent_of_the_mean_size": 142.9, "mean_absolute_difference_in_changes_between_members_as_percent_of_their_mean_size": null}}}, {"quantity": "the reaction energy, in eV", "methods_and_checks": [{"for": ["at the two atoms of the upper terrace's last dimer (bare Si and bare Si)"], "about": "Plane-wave PAW DFT on slabs in the DFT code, with no zero-point terms. A learned potential proposed the structures, r²SCAN+rVV10 converged them, and any other method is a single point on those. This sort of step missed our check against measurements. Against 3 measured activation energies of hydrides' and HCl's sticking on Si(001) and Ge(001), with zero-point terms added and the lowest of our mechanisms for each, r²SCAN+rVV10 was off by 0.33 eV on average (98% of their mean size), and too low in each. On the same structures the error was 0.26 eV (77%) in HSE06-D3(BJ), 0.21 eV (62%) in rev-vdW-DF2, 0.19 eV (57%) in RPBE. An apparent activation energy of sticking is only a rough measure of the saddle's energy from the gas. RPBE has no dispersion term, so can put a state that dispersion binds, as it does a large adsorbed molecule, far too high. The methods' agreement is therefore also counted without it. A value “on a cluster” is a hybrid's on the slab, corrected to the named method on a cluster that is cut from it, and so isn't independent of that hybrid's."}, {"for": ["at two neighbouring rebonded atoms at a step's foot (bare Si and bare Si)"], "about": "Plane-wave PAW DFT on slabs in the DFT code, with no zero-point terms. A learned potential proposed the structures, r²SCAN+rVV10 converged them, and any other method is a single point on those. This sort of step missed our check against measurements. Against 3 measured activation energies of hydrides' and HCl's sticking on Si(001) and Ge(001), with zero-point terms added and the lowest of our mechanisms for each, r²SCAN+rVV10 was off by 0.33 eV on average (98% of their mean size), and too low in each. On the same structures the error was 0.26 eV (77%) in HSE06-D3(BJ), 0.21 eV (62%) in rev-vdW-DF2, 0.19 eV (57%) in RPBE. An apparent activation energy of sticking is only a rough measure of the saddle's energy from the gas. RPBE has no dispersion term, so can put a state that dispersion binds, as it does a large adsorbed molecule, far too high. The methods' agreement is therefore also counted without it."}], "members": [{"member": "at the two atoms of the upper terrace's last dimer (bare Si and bare Si)", "r²SCAN+rVV10": -2.38, "CCSD(T) on a cluster": -2.34, "HSE06-D3(BJ)": -2.47, "rev-vdW-DF2": -2.2, "RPBE": -1.91, "ωB97M-V on a cluster": -2.5}, {"member": "at two neighbouring rebonded atoms at a step's foot (bare Si and bare Si)", "note": "Its own record lists a doubt.", "r²SCAN+rVV10": -2.62, "HSE06-D3(BJ)": -2.75, "rev-vdW-DF2": -2.6, "RPBE": -2.21}], "agreement": {"margin": 0.03, "all methods but CCSD(T) on a cluster and RPBE and ωB97M-V on a cluster": {"on_each_member's_sign": {"agree": 2, "disagree": 0}, "on_each_pair's_order": {"agree": 1, "disagree": 0}}, "all methods": {"on_each_member's_sign": {"agree": 2, "disagree": 0}, "on_each_pair's_order": {"agree": 1, "disagree": 0}}, "HSE06-D3(BJ) against r²SCAN+rVV10": {"on_each_member's_sign": {"agree": 2, "disagree": 0}, "on_each_pair's_order": {"agree": 1, "disagree": 0}, "mean_difference": -0.11, "mean_absolute_difference_as_percent_of_the_mean_size": 4.4, "mean_absolute_difference_in_changes_between_members_as_percent_of_their_mean_size": 16.7}, "rev-vdW-DF2 against r²SCAN+rVV10": {"on_each_member's_sign": {"agree": 2, "disagree": 0}, "on_each_pair's_order": {"agree": 1, "disagree": 0}, "mean_difference": 0.1, "mean_absolute_difference_as_percent_of_the_mean_size": 4.0, "mean_absolute_difference_in_changes_between_members_as_percent_of_their_mean_size": 66.7}, "RPBE against r²SCAN+rVV10": {"on_each_member's_sign": {"agree": 2, "disagree": 0}, "on_each_pair's_order": {"agree": 1, "disagree": 0}, "mean_difference": 0.44, "mean_absolute_difference_as_percent_of_the_mean_size": 17.6, "mean_absolute_difference_in_changes_between_members_as_percent_of_their_mean_size": 25.0}}}]}